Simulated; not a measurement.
{"formula": "Co6OF11", "space_group": "Cm", "property": "effective masses", "method": {"name": "r²SCAN+U without spin–orbit coupling or phonons, as the bare bands' conductivity masses, averaged over each edge's carriers at 300 K", "program": "The DFT code and BoltzTraP2 26.3.1"}, "notes": ["A carrier's mass is the harmonic mean over directions.", "The distance to the next band is the least at one k-point, among the states within 0.1 eV of the edge.", "A density-of-states mass is that of one band with both spins which would hold as many carriers.", "The moments are held in their order, which a real crystal may have lost at 300 K. Another order, even of nearly the same energy, can halve or double a heavy mass.", "Values are capped at 50 mₑ. A heavier mass is only rough, and the interpolation's noise can make it far too light.", "The calculated cell is nearly 3 copies of a smaller one. That folds the bands, so the next band can be the same one, brought from another wavevector.", "These masses can depend strongly on the U, and with the same U two codes differed by a quarter in one of our tests. Real carriers in such a crystal may hop as small polarons, which are left out.", "The remaining notes are on the crystal's structure and ground state.", "In our tests on five chlorides and bromides, the gap in r²SCAN with a U was up to 1.5 eV too narrow. We have tested no fluoride, whose gap may be several eV too narrow.", "r²SCAN+U can choose the wrong magnetic order, or give one to a crystal that really has none."], "caution": "Some of these results are doubtful; see the notes after them.", "values": {"electron_mass_mₑ": 31, "electron_masses_by_direction_mₑ": {"along c": 12, "along b": "over 50", "normal to the bc plane": "over 50"}, "electron_density_of_states_mass_mₑ": 13, "effective_density_of_conduction_states_at_300_K_per_cm3": 1.2e+21, "distance_to_the_next_conduction_band_of_its_spin_eV": 0.19, "distance_to_the_conduction_bottom_of_the_other_spin_eV": 2.08, "hole_mass_mₑ": 31, "hole_masses_by_direction_mₑ": {"at 3° from a": 20, "along b": 38, "at 3° from the normal to the ab plane": 50}, "hole_density_of_states_mass_mₑ": 14, "effective_density_of_valence_states_at_300_K_per_cm3": 1.3e+21, "distance_to_the_next_valence_band_of_its_spin_eV": 0.04, "distance_to_the_valence_top_of_the_other_spin_eV": 0.07}, "structure": {"cell": {"a": 9.091, "b": 6.661, "c": 7.258, "beta": 110.01}, "sites": [["Co", "2a", 0, 0, 0], ["Co", "2a", 0.0066, 0, 0.4736], ["Co", "2a", 0.3214, 0, 0.3314], ["Co", "2a", 0.3313, 0, 0.8268], ["Co", "2a", 0.663, 0, 0.1588], ["Co", "2a", 0.668, 0, 0.6543], ["O", "2a", 0.094, 0, 0.2949], ["F", "2a", 0.232, 0, 0.0309], ["F", "2a", 0.4346, 0, 0.626], ["F", "2a", 0.5563, 0, 0.3588], ["F", "2a", 0.7665, 0, 0.9533], ["F", "2a", 0.9046, 0, 0.686], ["F", "4b", 0.1614, 0.1957, 0.6578], ["F", "4b", 0.3308, 0.3064, 0.3331], ["F", "4b", 0.4991, 0.1964, 0.9894]], "relaxed_in": "r²SCAN+U (U = 2.3 eV on Co)", "starting_structure": "a calculated one from the Alexandria database"}, "ground_state": {"method": "r²SCAN+U", "program": "dft", "energy_above_hull_meV_per_atom": 25, "magnetic_order": "ferrimagnetic"}, "notes_on_the_results": {"notes": ["Electrons: 11.9 mₑ along c, 150 along b and 170 normal to the bc plane, with a harmonic mean of 31.1. Their density-of-states mass, that of one band with both spins which would hold as many carriers as all their valleys do, is 13.5 mₑ. At the edge's own wavevector, the next band of its spin lies 0.26 eV higher. Among the states within 0.1 eV of the edge, that vertical distance falls to about 0.19 eV. The other spin's edge lies about 2.08 eV higher.", "The gap of these bands, 1.57 eV, is well under HSE06's, 2.72, but HSE06 can overstate the gaps of such compounds, so either may be the nearer."], "on_the_method": {"known_error": "We have no test on magnets or on bands as narrow as its electrons' and holes', whose masses depend strongly on the functional and the U, and whose real carriers often hop as small polarons."}}, "run_times": {"this_property": ["r²SCAN+U single point with band energies, 5 runs (18 atoms, 192 k-points, spin-polarised): from 24 s (bands at 1 k-point) to 1.9 min (bands at 320 k-points) on 16 vCPUs (AMD EPYC), summing to 5.4 min.", "BoltzTraP2, band interpolation and Boltzmann transport (18 atoms, 11 bands, 191 irreducible k-points): 6 s on 4 vCPUs (Intel Xeon).", "Together these used 87 vCPU-minutes."]}}